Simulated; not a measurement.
{"formula": "BaIr2P2", "space_group": "I4/mmm", "property": "phonon spectrum", "method": {"name": "harmonic phonons by finite displacements in r²SCAN", "program": "The DFT code for the forces and phonopy 4.13 for the interpolation, with our own scripts for the force constants and sums", "known_error": "In our tests on crystals that r²SCAN makes metals without moments, the entropy at 298 K was typically 2% from the measured one and at worst 13% too low (13 crystals), the highest optical frequency at Γ, without any longitudinal shift, typically 4% and at worst 14% (14), and the zone's boundary wasn't tested."}, "notes": ["The force constants are from frozen waves at 10 distinct wavevectors, on a superlattice that is at least 11 Å across.", "The electrons are smeared by 0.15 eV, which weakens any anomaly that comes from the Fermi surface.", "The sums over the modes are given whether or not the crystal survives to each temperature, and leave out anharmonicity, thermal expansion and the electrons' part.", "The k-points can move a metal's low modes far: in our tests a denser mesh raised one by half in one metal, and made a large imaginary one real in another.", "An instability that the Fermi surface causes between the calculated wavevectors could be missed, as could a weak one to a uniform strain.", "The Debye temperature is that of a Debye spectrum with the same mean frequency, and can lie far from the usual one, which rests on the sound waves.", "The dispersion's lines are in the reciprocal axes of the conventional cell, and run from Γ up to the wave that doubles the primitive cell. A point with * is interpolated, which is least sure for the lowest branches, and can make a real mode imaginary.", "Wavevectors q are in the reciprocal axes of the conventional cell.", "The values leave out spin–orbit coupling.", "The remaining notes are on the crystal's structure and ground state.", "A real form can lie above another if it is made at high pressure or temperature. DFT can also misrank two forms, as r²SCAN puts rutile above anatase, and hcp Co above bcc."], "values": {"has_imaginary_modes": false, "highest_frequency_cm-1": 433, "optical_frequencies_at_gamma_cm-1": [74, 74, 99, 122, 163, 163, 303, 303, 306, 306, 333, 433], "frequencies_at_zone_boundary_cm-1": {"q = (0, 0, 1)": [36, 36, 63, 63, 67, 76, 120, 162, 162, 305, 305, 306, 306, 340, 410], "q = (1/2, 0, 1/2)": [56, 69, 73, 79, 100, 128, 129, 158, 160, 303, 304, 310, 310, 341, 343], "q = (1/2, 1/2, 0)": [64, 66, 70, 91, 92, 115, 115, 134, 149, 304, 304, 307, 322, 352, 356]}, "dispersion_cm-1": {"(ζ, 0, 0)": {"ζ = 0": [0, 0, 0, 74, 74, 99, 122, 163, 163, 303, 303, 306, 306, 333, 433], "ζ = 1/4*": [35, 52, 83, 83, 91, 98, 116, 155, 173, 301, 306, 307, 311, 327, 395], "ζ = 1/2": [56, 72, 73, 80, 100, 127, 130, 159, 159, 302, 304, 309, 314, 339, 346], "ζ = 3/4*": [57, 60, 75, 77, 85, 95, 117, 157, 173, 303, 307, 308, 310, 335, 384], "ζ = 1": [36, 36, 63, 63, 67, 76, 120, 162, 162, 305, 305, 306, 306, 340, 410]}, "(ζ, ζ, 0)": {"ζ = 0": [0, 0, 0, 74, 74, 99, 122, 163, 163, 303, 303, 306, 306, 333, 433], "ζ = 1/8*": [23, 37, 65, 77, 90, 95, 116, 162, 168, 301, 302, 304, 314, 329, 413], "ζ = 1/4": [42, 69, 79, 84, 86, 105, 136, 157, 164, 297, 297, 317, 318, 321, 379], "ζ = 3/8*": [58, 74, 76, 87, 88, 109, 135, 143, 150, 298, 300, 314, 317, 341, 364], "ζ = 1/2": [64, 66, 70, 91, 92, 115, 115, 134, 149, 304, 304, 307, 322, 352, 356]}, "(0, 0, ζ)": {"ζ = 0": [0, 0, 0, 74, 74, 99, 122, 163, 163, 303, 303, 306, 306, 333, 433], "ζ = 1/4*": [12, 12, 24, 73, 73, 97, 122, 163, 163, 303, 303, 306, 306, 333, 431], "ζ = 1/2": [23, 23, 44, 69, 69, 91, 121, 162, 162, 303, 303, 307, 307, 335, 423], "ζ = 3/4*": [32, 32, 59, 65, 65, 83, 121, 162, 162, 304, 304, 306, 306, 338, 414], "ζ = 1": [36, 36, 63, 63, 67, 76, 120, 162, 162, 305, 305, 306, 306, 340, 410]}}, "density_of_states": {"bin_width_cm-1": 25, "percent_of_modes": [0, 3, 14, 18, 7, 8, 11, 0, 0, 0, 0, 5, 22, 7, 4, 2, 1, 0]}, "mean_frequency_cm-1": 190, "mean_frequency_by_element_cm-1": {"Ba": 78, "Ir": 132, "P": 304}, "debye_temperature_of_the_mean_frequency_K": 364, "widest_gap_cm-1": 121, "branch_groups": [{"branches": 9, "range_cm-1": [0, 174], "kinetic_energy_percent": {"Ir": 60, "Ba": 33}}, {"branches": 6, "range_cm-1": [295, 433], "kinetic_energy_percent": {"P": 90}}], "zero_point_energy_meV_per_atom": 35.3, "vibrational_free_energy_meV_per_atom": {"50 K": 35, "100 K": 30, "200 K": 10, "298 K": -19, "600 K": -153, "1000 K": -389}, "vibrational_entropy_J_per_K_mol_atoms": {"50 K": 4.6, "100 K": 12.4, "200 K": 24.8, "298 K": 33.5, "600 K": 50.1, "1000 K": 62.7}, "isochoric_heat_capacity_J_per_K_mol_atoms": {"50 K": 8.1, "100 K": 14.6, "200 K": 20.7, "298 K": 22.8, "600 K": 24.4, "1000 K": 24.7}, "isochoric_specific_heat_at_298_K_J_per_g_K": 0.195, "mean_on_site_force_constant_N_per_m": {"Ba": 52, "Ir": 253, "P": 177}, "rms_displacement_along_one_axis_at_298_K_Å": {"Ba": 0.101, "Ir": 0.072, "P": 0.077}, "rms_displacement_along_one_axis_at_0_K_Å": {"Ba": 0.041, "Ir": 0.03, "P": 0.046}, "rms_displacement_by_axis_at_298_K_Å": {"Ba": {"c": 0.101, "perpendicular to c": 0.101}, "Ir": {"c": 0.095, "perpendicular to c": 0.058}, "P": {"c": 0.084, "perpendicular to c": 0.074}}}, "measured": ["Measured: Debye temperature 292 K (ThCr2Si2-type tetragonal, ceramic, calorimetric, low-temperature specific heat)."], "structure": {"cell": {"a": 3.958, "c": 12.758}, "sites": [["Ba", "2a", 0, 0, 0], ["Ir", "4d", 0, 0.5, 0.25], ["P", "4e", 0, 0, 0.3504]], "relaxed_in": "r²SCAN", "starting_structure": "a measured one from the Crystallography Open Database"}, "ground_state": {"method": "r²SCAN", "program": "dft", "energy_above_hull_meV_per_atom": 28, "magnetic_order": "none"}, "notes_on_the_results": {"notes": ["The zone's boundary is listed only where a wave doubles the cell. The softest mode there has 89% of its kinetic energy on Ir and 11% on P, and moves the atoms mostly perpendicular to c. Ir moves furthest.", "The remaining notes are on the crystal's structure and ground state.", "The crystal lies 28 meV per atom above another structure of this formula, one from Alexandria in space group C2/c."]}, "run_times": {"this_property": ["r²SCAN single point (5 atoms, 1,024 k-points): 11 s on 4 vCPUs (AMD EPYC).", "r²SCAN single point, 35 runs: from 9 s (5 atoms, 1,024 k-points) to 71 s (20 atoms, 256 k-points) on 16 vCPUs (AMD EPYC), summing to 26 min.", "phonopy, phonon spectrum and thermal properties from given force constants (5 atoms): 1 s on 4 vCPUs (Intel Xeon).", "phonopy, phonon density of states from given force constants (5 atoms): 1 s on 4 vCPUs (Intel Xeon).", "phonopy, phonon dispersion from given force constants (5 atoms): 2 s on 4 vCPUs (Intel Xeon).", "Together these used 6.8 vCPU-hours."]}}